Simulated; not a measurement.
{"formula": "Sr2Cu4GeSb3", "space_group": "P-4m2", "property": "Mössbauer parameters", "of": {"nucleus": "121Sb"}, "method": {"name": "r²SCAN", "program": "dft", "known_error": "In our tests its isomer shifts missed 16 measured ones by 0.5 mm/s on average, and its quadrupole couplings missed 83 measured ones of various elements, three of them Sb's, by 10% in the median."}, "notes": ["The parameters are for atoms at rest. Velocities are for the γ ray of 37.13 keV. The coupling is eQVzz, for the ground level's tabulated quadrupole moment Q of −543 mb (Stone, IAEA, INDC(NDS)-0833, 2021). A site's number counts its element's sites in the structure's order.", "The isomer shift is against InSb, from the density at the nucleus by a straight line that is fitted to the measured shifts of 16 sites. In our tests that line put InSb itself at +0.47 mm/s, and not at zero. How well it ranks similar crystals hasn't been tested.", "Spin–orbit coupling is left out, which can move the gradients at and beside Sb. In our tests it moved some heavy elements' by next to nothing, and Bi's in Bi₂Se₃ by over half.", "Where the asymmetry is near 1, the signs and Vzz's axis say little."], "caution": "Some of these results are doubtful; see the notes after them.", "values": {"sites": {"Sb1": {"isomer_shift_mm_per_s": 0.15, "quadrupole_coupling_mm_per_s": 9.12, "Vzz_1e21_V_per_m2": -20.8, "asymmetry": 0, "Vzz_axis": "along c"}, "Sb2": {"isomer_shift_mm_per_s": 1.79, "quadrupole_coupling_mm_per_s": 0.42, "Vzz_1e21_V_per_m2": -0.96, "asymmetry": 0.92, "Vzz_axis": "at right angles to c"}}, "mean_isomer_shift_mm_per_s": 1.24}, "structure": {"cell": {"a": 4.442, "c": 10.82}, "sites": [["Sr", "2g", 0, 0.5, 0.2473], ["Cu", "1a", 0, 0, 0], ["Cu", "1b", 0.5, 0.5, 0], ["Cu", "2g", 0, 0.5, 0.6276], ["Ge", "1c", 0.5, 0.5, 0.5], ["Sb", "1d", 0, 0, 0.5], ["Sb", "2g", 0, 0.5, 0.8674]], "relaxed_in": "r²SCAN", "starting_structure": "a calculated one from the Alexandria database"}, "ground_state": {"method": "r²SCAN", "program": "dft", "energy_above_hull_meV_per_atom": 17, "magnetic_order": "none"}, "notes_on_the_results": {"notes": ["At Sb2, a coarser mesh of k-points changes the quadrupole coupling by 0.04 mm/s.", "By Löwdin's projections, Sb1's valence shell holds 1.59 s and 3.61 p electrons, of which the p orbital along the axis of Vzz holds 1.38 electrons, and the two across it 1.12 each on average; Sb2's valence shell holds 1.53 s and 4.04 p electrons, of which the p orbital along the axis of Vzz holds 1.35 electrons, and the two across it 1.35 each on average. These counts move charge from anions to cations, so they compare only between sites with like neighbours, and to about 0.03 electron. In our tests such counts followed large changes of a gradient, but not always those of about 10%. In a few test crystals an s electron was worth about −19 mm/s of shift, and a p electron +1."]}, "run_times": {"this_property": ["r²SCAN single point with electric field gradients (10 atoms, 1,960 k-points): 40 s on 16 vCPUs (AMD EPYC).", "r²SCAN single point with electric field gradients (10 atoms, 800 k-points): 44 s on 4 vCPUs (AMD EPYC).", "r²SCAN single point (10 atoms, 384 k-points): 31 s on 4 vCPUs (AMD EPYC).", "Together these used 16 vCPU-minutes."]}}